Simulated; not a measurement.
{"formula": "K2TlAgF6", "space_group": "P2_1/c", "property": "electric field gradients and quadrupole couplings", "method": {"name": "r²SCAN", "program": "dft", "known_error": "In our tests on 74 crystals, 83 quadrupole couplings of various elements lay typically 10% from the measured ones, and within 25% four times in five, though small ones can be far off."}, "notes": ["The gradients are for atoms at rest. Vzz is the tensor's principal value of largest size. A coupling is the size of eQVzz/h, for the isotope's tabulated quadrupole moment Q (Stone, IAEA, INDC(NDS)-0833, 2021). A site's number counts its element's sites in the structure's order.", "Spin–orbit coupling is left out, which can move the gradients at and beside Tl. In our tests it moved some heavy elements' by next to nothing, and Bi's in Bi₂Se₃ by over half.", "We haven't compared a gradient at Tl with measurement, so the known error doesn't cover it.", "The remaining notes are on the crystal's structure and ground state.", "r²SCAN puts Cu's and Ag's filled d levels too high, so such a compound's gap is typically 1 to 2 eV too narrow, and can close."], "caution": "The crystal's structure or ground state is in some doubt; see the notes after the results.", "values": {"sites": {"K": {"Vzz_1e21_V_per_m2": -1.17, "asymmetry": 0.53, "Vzz_axis": "at 69° to its shortest bond (to F)", "isotope": "39K", "quadrupole_coupling_size_MHz": 1.7, "highest_NQR_line_MHz": 0.888}, "Tl": {"Vzz_1e21_V_per_m2": 2.22, "asymmetry": 0.53}, "Ag": {"Vzz_1e21_V_per_m2": -1.63, "asymmetry": 0.5}, "F1": {"Vzz_1e21_V_per_m2": 10.5, "asymmetry": 0.11}, "F2": {"Vzz_1e21_V_per_m2": 10.4, "asymmetry": 0.01}, "F3": {"Vzz_1e21_V_per_m2": 10.5, "asymmetry": 0.02}}}, "structure": {"cell": {"a": 6.149, "b": 6.4, "c": 10.584, "beta": 124.52}, "sites": [["K", "4e", 0.2699, 0.0556, 0.752], ["Tl", "2a", 0, 0, 0], ["Ag", "2d", 0.5, 0, 0.5], ["F", "4e", 0.1376, 0.0418, 0.2386], ["F", "4e", 0.2447, 0.7218, 0.0576], ["F", "4e", 0.3317, 0.1911, 0.0465]], "relaxed_in": "r²SCAN", "starting_structure": "a calculated one from the Alexandria database"}, "ground_state": {"method": "r²SCAN", "program": "dft", "energy_above_hull_meV_per_atom": 24, "magnetic_order": "none"}, "notes_on_the_results": {"notes": ["The remaining notes are on the crystal's structure and ground state.", "Learned potentials relaxed some other structures of this formula and put them higher, and DFT didn't calculate them, so one may still be lower."]}, "run_times": {"this_property": ["r²SCAN single point with electric field gradients (20 atoms, 120 k-points): 5 s on 16 vCPUs (AMD EPYC)."]}}